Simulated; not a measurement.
{"formula": "CaScPt2Zn", "space_group": "I-4m2", "property": "plasma frequency and Fermi velocity", "method": {"name": "r²SCAN", "program": "The DFT code and BoltzTraP2 26.3.1", "known_error": "In our tests on 28 metals, its plasma frequencies missed the measured ones by 13% in the median and were mostly too high, most of all in the magnets Fe and FeSn, at 1.7 and 2.6 times the measured."}, "notes": ["BoltzTraP2 interpolated the bands from 187 irreducible k-points. The sums over the Fermi surface are at 300 K, without spin–orbit coupling. The plasma frequency is Drude's, unscreened. All electrons are taken to have one mean free path λ, which isn't calculated. Correlations that make electrons heavier are left out."], "values": {"plasma_frequency_eV": 4.13, "rms_fermi_velocity_1e5_m_per_s": 5.7, "resistivity_times_mean_free_path_1e-16_ohm_m2": 17.7, "lowest_plasma_frequency_eV": 3.79, "highest_plasma_frequency_eV": 4.73, "resistivity_times_mean_free_path_along_best_axis_1e-16_ohm_m2": 13.7, "resistivity_times_mean_free_path_along_worst_axis_1e-16_ohm_m2": 20.8}, "structure": {"cell": {"a": 4.099, "c": 11.986}, "sites": [["Ca", "2a", 0, 0, 0], ["Sc", "2c", 0, 0.5, 0.25], ["Pt", "4e", 0, 0, 0.3901], ["Zn", "2d", 0, 0.5, 0.75]], "relaxed_in": "r²SCAN", "starting_structure": "a calculated one from the Alexandria database"}, "ground_state": {"method": "r²SCAN", "program": "dft", "energy_above_hull_meV_per_atom": 68, "magnetic_order": "none"}, "notes_on_the_results": {"notes": ["The plasma frequency is 3.79 eV in the ab plane and 4.73 along c, with a root mean square of 4.13. On their own k-mesh, these sums have 0.40 states per eV and atom at the Fermi level.", "The resistivity times λ is 20.8 × 10⁻¹⁶ Ω m² in the ab plane and 13.7 along c, with a harmonic mean of 17.7."]}, "run_times": {"this_property": ["r²SCAN single point with band energies, 3 runs (5 atoms, 512 k-points): from 31 s (bands at 87 k-points) to 44 s (bands at 320 k-points) on 4 vCPUs (Intel Xeon), summing to 1.8 min.", "BoltzTraP2, band interpolation and Boltzmann transport, 2 runs (5 atoms, 4 bands): 6 s (87 irreducible k-points) and 6 s (187 irreducible k-points) on 4 vCPUs (AMD EPYC).", "Together these used 7.9 vCPU-minutes."]}}